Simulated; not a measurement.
{"formula": "Ca2NpVO6", "space_group": "P2_1/c", "property": "relaxed structure and formation energy", "method": {"name": "r²SCAN", "program": "dft", "known_error": "On compounds of Pa to Cm in our tests, with or without rVV10, it missed over 50 measured formation enthalpies by 0.07 to 0.08 eV per atom and 147 volumes by 2.2% on average."}, "notes": ["A learned potential took the relaxation's first steps, and DFT finished it. No distortion of lower symmetry was looked for, except any that an order of spins or orbitals brings, so the crystal may be unstable against one.", "The values with spin–orbit coupling rest on a further run, with no atom moved and the spins started along c. All the others leave it out. With Pa to Cm we haven't tested the coupling's effect on the formation energy against measurement, and it can differ much between functionals and between programs.", "The hull is built from a list of measured and predicted phases of these elements, in the same method. Most of those were relaxed by a learned potential and then loosely by DFT, which in a few left the potential's cell as it was.", "In our tests the cohesive energies of 22 transition metals missed by 0.4 eV per atom on average, and a compound carries its elements' errors in proportion.", "In our tests the cohesive energies of Th to Cm missed by up to 1 eV per atom.", "A label such as O1 counts that element's sites, in the structure's order.", "The formation energy is relative to fcc Ca, α-Np, bcc V and O₂ molecules.", "Our list of phases has no other structure of this formula, so none was compared.", "A partly filled 5f shell has several states in r²SCAN, and a calculation can end in one that is up to 0.1 eV per atom above the lowest, with another gap and another ranking of the magnetic orders.", "The moments on neptunium are the spins alone, without the orbital moment, which opposes the spin and is usually as large or larger. The real moments on neptunium, and their order, may be quite different, or they may vanish.", "Neptunium has no stable isotope, so this crystal is radioactive.", "r²SCAN can choose the wrong magnetic order, or give one to a crystal that really has none."], "values": {"formation_energy_eV_per_atom": -3.183, "energy_above_hull_meV_per_atom": 79, "cohesive_energy_eV_per_atom": 6.21, "band_gap_eV": 0.24, "gap_is_direct": false, "least_direct_gap_eV": 0.38, "density_g_per_cm3": 6.11, "volume_Å3_per_atom": 12.61, "magnetic_order": "ferromagnetic", "kind_of_order_is_decided_in_this_method": true, "net_moment_μB_per_formula_unit": 4.0, "formation_energy_with_spin_orbit_eV_per_atom": -3.198, "band_gap_with_spin_orbit_eV": 0.28, "dimensions_of_bonding": 3, "is_polar": false, "nearest_neighbours_Å": {"V–O": 1.98, "Np–O": 2.1, "Ca–O": 2.33}, "neighbours": {"Ca": "8 O at 2.33 to 2.84 Å [1 more O at 3.29 Å]", "Np": "6 O (2 at 2.10, 2 at 2.17 and 2 at 2.18 Å) [NpO₆ octahedron, angles 86 to 94°]", "V": "6 O (4 at 1.98 and 2 at 2.07 Å) [VO₆ octahedron]", "O1": "1 V at 1.98 Å, 1 Np at 2.17 Å and 2 Ca at 2.33 and 2.42 Å", "O2": "1 V at 1.98 Å, 1 Np at 2.18 Å and 3 Ca (1 at 2.35, 1 at 2.66 and 1 at 2.78 Å)", "O3": "1 V at 2.07 Å, 1 Np at 2.10 Å and 3 Ca (1 at 2.38, 1 at 2.59 and 1 at 2.84 Å)"}, "shortest_distances_of_other_pairs_Å": {"Ca–Np": 3.23, "Ca–V": 3.26, "Ca–Ca": 3.88, "Np–V": 3.96}, "lowest_mixture_of_other_formulas": [{"formula": "CaVO3", "space_group": "Pnma", "share_of_atoms": 0.5, "formation_energy_eV_per_atom": -3.023, "structure_is_from": "the Materials Project"}, {"formula": "NpO2", "space_group": "Fm-3m", "share_of_atoms": 0.3, "formation_energy_eV_per_atom": -3.689, "structure_is_from": "the Materials Project"}, {"formula": "CaO", "space_group": "Fm-3m", "share_of_atoms": 0.2, "formation_energy_eV_per_atom": -3.219, "structure_is_from": "the Materials Project"}], "energy_above_that_mixture_meV_per_atom": 79}, "structure": {"cell": {"a": 5.506, "b": 5.78, "c": 9.624, "beta": 124.58}, "sites": [["Ca", "4e", 0.2619, 0.0562, 0.7472], ["Np", "2a", 0, 0, 0], ["V", "2d", 0.5, 0, 0.5], ["O", "4e", 0.159, 0.0409, 0.2627], ["O", "4e", 0.2594, 0.6879, 0.0514], ["O", "4e", 0.3631, 0.2037, 0.0577]], "relaxed_in": "r²SCAN", "before_relaxation": {"source": "a calculated one from the Alexandria database", "space_group": "P2_1/c", "cell": {"a": 5.588, "b": 5.822, "c": 9.749, "beta": 124.7}, "sites": [["Ca", "4e", 0.2625, 0.0542, 0.7485], ["Np", "2a", 0, 0, 0], ["V", "2d", 0.5, 0, 0.5], ["O", "4e", 0.1526, 0.0395, 0.2581], ["O", "4e", 0.2599, 0.6933, 0.0541], ["O", "4e", 0.3572, 0.1993, 0.0559]]}}, "notes_on_the_results": {"notes": ["Through its 8 O, Ca shares faces with 1 Np and 1 V, edges with 4 Ca, 2 Np and 2 V, and corners with 6 Ca, 1 Np and 1 V. Through its 6 O, Np shares faces with 2 Ca, edges with 4 Ca, and corners with 2 Ca and 6 V. Through its 6 O, V shares faces with 2 Ca, edges with 4 Ca, and corners with 2 Ca and 6 Np.", "The band gap is indirect, from the zone-boundary point k = (0.5, 0.5, −0.5) to the zone-boundary point k = (0.5, 0, 0). Both edges of the gap belong to the majority spin. The least direct gap within one spin lies at the zone-boundary point k = (0.5, 0, 0). r²SCAN puts the filled 5f levels of neptunium too high and the empty ones too low, so the real gap may be much wider than r²SCAN's, as it was by 1.5 to 2 eV in our tests of three dioxides. Here k is in the reciprocal axes of the conventional cell.", "Spin–orbit coupling changes the gap by at most a third, and on average narrows the direct gaps by under a third of the least one, so the bands are taken not to be inverted by it."]}, "run_times": {"relaxation_and_ground_state": ["The learned potential PET-OMat, first guess at the structure, which DFT may not use (20 atoms): 10 s on 4 vCPUs (AMD EPYC).", "r²SCAN single point, 2 runs (20 atoms): 27 s (60 k-points, light settings) and 47 s (36 k-points, spin-polarised) on 4 vCPUs.", "r²SCAN single point, 44 runs (spin-polarised): from 15 s (20 atoms, 72 k-points, light settings) to 15 min (80 atoms, 16 k-points, light settings) on 16 vCPUs, summing to 1.8 h.", "r²SCAN single point (80 atoms, 48 k-points, spin-polarised): 13 min on 32 vCPUs (AMD EPYC).", "r²SCAN relaxation, 5 runs (spin-polarised): from 6.7 min (40 atoms, 40 k-points, 10 steps) to 17 min (80 atoms, 18 k-points, 6 steps) on 16 vCPUs, summing to 50 min.", "r²SCAN single point with band energies, 4 runs (20 atoms, spin-polarised): from 71 s (60 k-points, bands at 16 k-points) to 3.2 min (192 k-points, bands at 164 k-points) on 16 vCPUs (Intel Xeon), summing to 7.5 min.", "r²SCAN+SOC single point with band energies, 2 runs (20 atoms, 60 k-points): 7.0 min (bands at 16 k-points) and 16 min (with a search for the band edges over many further k-points) on 16 vCPUs (Intel Xeon).", "Together these used 57 vCPU-hours."]}}